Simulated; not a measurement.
{"formula": "SnTc2F8", "space_group": "C2/m", "property": "band gap", "method": {"name": "HSE06, without phonons or spin–orbit coupling", "program": "dft", "known_error": "In our one test on a magnet of a 4d or 5d metal HSE06's gap was about 2 eV wider than the measured one, and in 44 magnetic insulators of 3d metals it missed by 0.7 eV on average."}, "notes": ["Whether the gap is direct is judged in the zone of the magnetic cell, which is twice as large as the crystal's primitive cell and folds its bands.", "Excitations within a partly filled d shell can absorb light far below this gap.", "Spin–orbit coupling, which is left out, may change this gap.", "The remaining notes are on the crystal's structure and ground state.", "r²SCAN+rVV10 can choose the wrong magnetic order, or give one to a crystal that really has none."], "structure": {"cell": {"a": 8.166, "b": 7.921, "c": 5.301, "beta": 112.98}, "sites": [["Sn", "2a", 0, 0, 0], ["Tc", "4i", 0.4365, 0, 0.7815], ["F", "4i", 0.1913, 0, 0.7359], ["F", "4i", 0.3434, 0, 0.2933], ["F", "8j", 0.0764, 0.2585, 0.2722]], "relaxed_in": "r²SCAN+rVV10", "starting_structure": "a guess, made by putting other elements into another crystal's structure, and relaxing or resizing it with learned potentials"}, "values": {"band_gap_eV": 3.15, "gap_type": "direct", "least_direct_gap_eV": 3.15, "band_gap_with_spin_orbit_eV": null}, "ground_state": {"method": "r²SCAN+rVV10", "program": "dft", "energy_above_hull_meV_per_atom": 6, "band_gap_eV": 2.18, "band_gap_with_spin_orbit_eV": 2.16, "magnetic_order": "antiferromagnetic"}, "notes_on_the_results": {"notes": ["HSE06 with spin–orbit coupling isn't set up here for magnets. The change that the coupling makes in r²SCAN+rVV10 would leave a gap of 3.13 eV, but what it does to this partly filled shell there needn't hold in HSE06."]}, "run_times": {"this_property": ["HSE06 single point with band energies (22 atoms, 30 k-points, bands at 7 k-points, spin-polarised): 98 s on 16 vCPUs (Intel Xeon)."]}}